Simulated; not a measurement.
{"formula": "MnPuCl6", "space_group": "C2/m", "property": "orbital make-up of the electronic states", "method": {"name": "r²SCAN+U+rVV10 (U = 1.7 eV on Mn), with Löwdin's projections of the states", "program": "our DFT code", "known_error": "In our tests on eleven compounds of Cr to Ni, VASP's U, which acts on other orbitals than our DFT code's, gave the d states 1 to 9 points more of the valence edge, in one made the lowest empty state another band's, and moved the d states' centre up by up to 0.4 eV and the anion's p down by up to 0.6 in the five where those were compared, while another choice of orbitals often changes a share by 10 to 60% of itself."}, "notes": ["Our DFT code projects the states on free atoms' orbitals, made orthogonal by Löwdin's method, and our own script averages over energy, so counts and shares are approximate.", "A shell's centre is the mean energy of the middle 80% of its filled states, over all its element's atoms, and its marks are the means around their 10% and 90% points. Its count includes its share of the bonds, so a formally empty shell has one too.", "Energies are from the valence-band top, and states are counted down to −12 eV, or −17 for Pu 6d and Cl 3p. A shell may have gaps between its marks, so its centre is a mean and needn't be a level. Weight in a distant band can pull a mark far out, and the centre too.", "The U lowers the filled states of the shell that it acts on and raises the empty ones, so these figures depend on its size.", "In reality the 5f states of Pu are much changed by spin–orbit coupling and by correlation, which are left out, so their figures are only a rough guide.", "The shares of the highest filled and the lowest empty state are means over any states that are degenerate with them. Those within 0.3 eV can differ, since a flatter band nearby can outweigh that state.", "The rest of the states lies in shells that aren't named, such as most elements' outer s, or in no orbital, as between the atoms. Most metals' empty p shells aren't projected on, so their neighbours' counts and shares take in part of that weight.", "The d shell of Pu is wide enough to take in part of the neighbours' states, so its weight in the filled states can be too high.", "The remaining notes are on the crystal's structure and ground state.", "A partly filled 5f shell has several states in r²SCAN, and a calculation can end in one that is up to 0.1 eV per atom above the lowest, with another gap and another ranking of the magnetic orders.", "r²SCAN puts the filled 5f levels of plutonium too high and the empty ones too low, so the real gap may be much wider than r²SCAN's, as it was by 1.5 to 2 eV in our tests of three dioxides.", "r²SCAN+U+rVV10 can choose the wrong magnetic order, or give one to a crystal that really has none."], "caution": "The crystal's structure or ground state is in some doubt; see the notes after the results.", "structure": {"cell": {"a": 6.386, "b": 10.85, "c": 6.368, "beta": 107.15}, "sites": [["Mn", "2a", 0, 0, 0], ["Pu", "2d", 0, 0.5, 0.5], ["Cl", "4i", 0.2493, 0, 0.7529], ["Cl", "8j", 0.2395, 0.1596, 0.2419]], "relaxed_in": "r²SCAN+U+rVV10 (U = 1.7 eV on Mn)", "starting_structure": "a calculated one from the Alexandria database"}, "values": {"filled_shells": {"Mn 3d": {"electrons_per_atom": 5.2, "centre_eV": -2.88, "lower_mark_eV": -4.0, "upper_mark_eV": -0.7}, "Pu 6d": {"electrons_per_atom": 2.2, "centre_eV": null, "lower_mark_eV": null, "upper_mark_eV": -1.9}, "Pu 5f": {"electrons_per_atom": 4.9, "centre_eV": -1.36, "lower_mark_eV": -2.5, "upper_mark_eV": -0.5}, "Cl 3p": {"electrons_per_atom": 5.4, "centre_eV": -2.2, "lower_mark_eV": -3.7, "upper_mark_eV": -0.9}}, "shares_within_0.3_eV_of_the_valence_band_top_percent": {"Cl 3p": 55, "Mn 3d": 26, "Pu 5f": 17, "the rest": 1}, "shares_within_0.3_eV_of_the_conduction_band_bottom_percent": {"Pu 5f": 83, "Cl 3p": 14, "Mn 3d": 1, "the rest": 2}, "shares_of_the_highest_filled_state_percent": {"Cl 3p": 65, "Mn 3d": 32, "Pu 5f": 2, "the rest": 1}, "shares_of_the_lowest_empty_state_percent": {"Pu 5f": 90, "Cl 3p": 8, "the rest": 1}}, "ground_state": {"method": "r²SCAN+U+rVV10", "program": "our DFT code", "energy_above_hull_meV_per_atom": 35, "magnetic_order": "antiferromagnetic"}, "notes_on_the_results": {"notes": ["Part of Pu 6d lies far down, among the s bands, which pull its lower mark down to −14.5 eV, and can pull its centre too, which comes out at −5.74 eV, so neither is given as a value.", "The remaining notes are on the crystal's structure and ground state.", "The ground state's moments on plutonium are the spins alone, without the orbital moments that spin–orbit coupling brings. The real moments on plutonium, and their order, may be quite different, or they may vanish."]}, "run_times": {"this_property": ["Our DFT code, r²SCAN+U+rVV10 single point with density of states (16 atoms, 80 k-points, 480-point k-mesh for the density of states, spin-polarised): 3.5 min on 16 vCPUs (Intel Xeon)."]}}